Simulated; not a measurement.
{"formula": "Sc4SnAsSe2", "space_group": "P2/m", "property": "electric field gradients and quadrupole couplings", "method": {"name": "r²SCAN", "program": "dft", "known_error": "In our tests on 74 crystals, 83 quadrupole couplings of various elements lay typically 10% from the measured ones, and within 25% four times in five, though small ones can be far off."}, "notes": ["The gradients are for atoms at rest. Vzz is the tensor's principal value of largest size. A coupling is the size of eQVzz/h, for the isotope's tabulated quadrupole moment Q (Stone, IAEA, INDC(NDS)-0833, 2021). A site's number counts its element's sites in the structure's order.", "Spin–orbit coupling is left out, which can move the gradients at and beside Sn. In our tests it moved some heavy elements' by next to nothing, and Bi's in Bi₂Se₃ by over half."], "caution": "Some of these results are doubtful; see the notes after them.", "structure": {"cell": {"a": 6.856, "b": 3.929, "c": 6.858, "beta": 109.3}, "sites": [["Sc", "2m", 0.2604, 0, 0.7583], ["Sc", "2n", 0.2592, 0.5, 0.2513], ["Sn", "1a", 0, 0, 0], ["As", "1e", 0.5, 0.5, 0], ["Se", "1f", 0, 0.5, 0.5], ["Se", "1g", 0.5, 0, 0.5]], "relaxed_in": "r²SCAN", "starting_structure": "a calculated one from the Alexandria database"}, "values": {"sites": {"Sc1": {"Vzz_1e21_V_per_m2": -0.96, "asymmetry": 0.25, "isotope": "45Sc", "quadrupole_coupling_size_MHz": 5.1, "highest_NQR_line_MHz": 1.09}, "Sc2": {"Vzz_1e21_V_per_m2": 1.09, "asymmetry": 0.12, "isotope": "45Sc", "quadrupole_coupling_size_MHz": 5.8, "highest_NQR_line_MHz": 1.24}, "Sn": {"Vzz_1e21_V_per_m2": 3.63, "asymmetry": 0.15}, "As": {"Vzz_1e21_V_per_m2": 0.77, "asymmetry": 0.39, "Vzz_axis": "at 63° to its shortest bond (to Sc)", "isotope": "75As", "quadrupole_coupling_size_MHz": 5.76, "highest_NQR_line_MHz": 2.95}, "Se1": {"Vzz_1e21_V_per_m2": 2.08, "asymmetry": 0.9}, "Se2": {"Vzz_1e21_V_per_m2": -2.11, "asymmetry": 0.3}}}, "ground_state": {"method": "r²SCAN", "program": "dft", "energy_above_hull_meV_per_atom": 52, "magnetic_order": "none"}, "notes_on_the_results": {"notes": ["By Löwdin's projections, As's p orbital along the axis of Vzz holds 1.41 electrons, and the two across it 1.38 each on average. These counts move charge from anions to cations, so they compare only between sites with like neighbours, and to about 0.03 electron. In our tests an imbalance of under 0.2 electron followed the gradient poorly.", "At Sc1, Sc2, Sn, Se1 and Se2, a coarser mesh of k-points may change the gradient by up to a quarter, or by 0.04 × 10²¹ V/m² where it is small.", "Where the asymmetry is near 1, Vzz's sign and axis say little."]}, "run_times": {"this_property": ["r²SCAN single point with electric field gradients, 2 runs (8 atoms): 17 s (1,024 k-points) and 29 s (2,304 k-points) on 16 vCPUs (AMD EPYC).", "r²SCAN single point (8 atoms, 490 k-points): 13 s on 16 vCPUs (AMD EPYC).", "Together these used 16 vCPU-minutes."]}}